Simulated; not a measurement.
{"property": "segregation of a dopant, solute or vacancy to a planar fault", "host": "Pt", "host_structure": "fcc", "fault": "intrinsic stacking fault on (1 1 1)", "guest": "Al on a site of Pt", "series": ["Guests on sites of Pt at the intrinsic stacking fault on (1 1 1) in fcc Pt"], "definition": "A segregation energy is that of the cell with the guest at a site, less that with it at the reference, 12.6 Å from the fault's middle. A negative one means that the fault binds the guest.", "method": "r²SCAN, with plane waves and PAW, in a fixed periodic cell of 132 sites, in which the faults lie 25 Å apart and the guest 9.7 Å from its images. The learned potential PET-MAD, which knows no charge, relaxed 15 starts, with the guest or its neighbours pushed off each site. r²SCAN relaxed every atom, from each ideal site, keeping each start's symmetry. The plane waves faded out smoothly about a cutoff of 570 eV, with Gaussian smearing of 0.2 eV, and energies are taken to zero width. It was relaxed on 4×4×1 k-points, and its energy is on 7×7×2. The DFT code's search for lower electronic states ran on each final structure, on the coarser mesh, and included magnetic ones. PBEsol and RPBE repeated the main sites as single points on r²SCAN's structures, at 330 and 330 eV. The structures were scaled by 0.994 for PBEsol and 1.013 for RPBE, which brings the pure host to that functional's own volume. There is no spin–orbit coupling, and no vibration or temperature. Neighbours are listed out to 3.40 Å, or to 1.22 times the nearest one's distance if that is more.", "known_errors": "No segregation energy has been checked directly. The changes that they imply in an intrinsic fault's energy missed their check against four measured alloys of Cu and Ag, with 5 to 10% of solute: all fell, as measured, but the median error was 75% (8 mJ/m²), and the three of Cu fell too far. Wider or longer cells, or denser k-meshes, moved the energies of ten substitutional solutes in nonmagnetic elemental metals by 0.005 eV (5%) on average, and at most by 0.02. Larger cells weren't tried in compounds. A search with three times the starts and no symmetry changed one of 13 cases drawn at random, none of them an interstitial, by over 0.01 eV. That was Ni in TiN, by 0.06, which can leave its site in several directions. A metal's expansion is an estimate, corrected by the finer mesh's stress and a guessed stiffness, and can differ by 0.05 Å from its relaxed structure's.", "segregation_energy_on_the_site_nearest_the_fault's_middle_eV": {"r2SCAN": 0.023, "PBEsol": -0.003, "RPBE": 0.008}, "agreement": "A method is within 0.01 of zero, so the sign is unsure. They span 0.026, or 229% of their mean size.", "lowest_site_near_the_fault": {"height_ang": -3.46, "segregation_energy_eV": {"r2SCAN": -0.034, "PBEsol": -0.041, "RPBE": -0.033}}, "sites": [{"height_ang": -1.17, "segregation_energy_eV": {"r2SCAN": 0.023, "PBEsol": -0.003, "RPBE": 0.008}, "r2SCAN": {"without_the_guest": {"stacking": "hexagonal", "neighbours_ang": "6 Pt at 2.787, 3 Pt at 2.806, 3 Pt at 2.832", "bader_charge_e": -0.01}, "neighbours_ang": "6 Pt at 2.744, 3 Pt at 2.751, 3 Pt at 2.769", "move_off_the_site_ang": 0.05, "bader_charge_e": 2.26, "segregation_on_the_coarser_mesh_eV": 0.042}}, {"height_ang": -3.46, "segregation_energy_eV": {"r2SCAN": -0.034, "PBEsol": -0.041, "RPBE": -0.033}, "r2SCAN": {"without_the_guest": {"stacking": "cubic", "neighbours_ang": "3 Pt at 2.781, 6 Pt at 2.787, 3 Pt at 2.806", "bader_charge_e": 0.01}, "neighbours_ang": "3 Pt at 2.727, 6 Pt at 2.745, 3 Pt at 2.757", "move_off_the_site_ang": 0.05, "bader_charge_e": 2.28, "segregation_on_the_coarser_mesh_eV": -0.04}}, {"height_ang": -5.73, "segregation_energy_eV": {"r2SCAN": -0.025}, "r2SCAN": {"without_the_guest": {"stacking": "cubic", "neighbours_ang": "6 Pt at 2.783, 6 Pt at 2.787", "bader_charge_e": 0.0}, "neighbours_ang": "3 Pt at 2.721, 3 Pt at 2.731, 6 Pt at 2.745", "move_off_the_site_ang": 0.01, "bader_charge_e": 2.29, "segregation_on_the_coarser_mesh_eV": -0.056}}, {"height_ang": -10.28, "segregation_energy_eV": {"r2SCAN": 0.003}, "r2SCAN": {"without_the_guest": {"stacking": "cubic", "neighbours_ang": "12 Pt at 2.787", "bader_charge_e": 0.0}, "neighbours_ang": "6 Pt at 2.732, 6 Pt at 2.745", "move_off_the_site_ang": 0.0, "bader_charge_e": 2.29, "segregation_on_the_coarser_mesh_eV": -0.003}}, {"height_ang": -12.56, "role": "the reference", "stands_at_eV": 0.0, "r2SCAN": {"without_the_guest": {"stacking": "cubic", "neighbours_ang": "12 Pt at 2.787", "bader_charge_e": 0.0}, "neighbours_ang": "6 Pt at 2.733, 6 Pt at 2.745", "move_off_the_site_ang": 0.0, "bader_charge_e": 2.29}}], "change_in_the_fault's_energy_for_each_percent_of_those_sites_mJ_per_m2": {"about": "It's an estimate for dilute guests spread at random, with no segregation. One part sums the energies on the 6 atomic planes of Pt nearest the fault, and is uncertain by about 0.7, from the reference alone. The other is from the fault's own stress, as each per cent changes the lattice by −0.044%, taken as alike along all axes.", "r2SCAN": -3.5, "its_parts": {"from_the_sites": -1.7, "from_the_lattice": -1.8}}, "relaxation_volume_at_the_reference_from_the_cell's_pressure_r2SCAN_ang3": -2.0, "clean_fault_r2SCAN": {"energy_mJ_per_m2": 336, "expansion_along_the_normal_ang": 0.08, "volume_for_each_site_ang3": 15.36}, "perfect_crystal_r2SCAN": {"space_group": "Fm-3m (225)", "unstrained_cell_to_which_the_indices_refer": {"a_ang": 3.942, "b_ang": 3.942, "c_ang": 3.942, "alpha": 90.0, "beta": 90.0, "gamma": 90.0}, "bulk_modulus_at_fixed_shape_and_sites_GPa": 271}, "structures_r2SCAN": {"about": "The atoms are those nearest the guest, in Å from it, with z along the fault's normal.", "cell_ang": [[8.361, -4.827, 0.0], [0.0, 9.655, 0.0], [0.0, 0.0, 25.116]], "at_a_height_of_-1.17_ang": ["Al 0.000 0.000 0.000", "Pt 1.358 2.384 -0.040", "Pt 2.743 -0.016 -0.040", "Pt -1.385 -2.368 -0.040", "Pt 1.385 -2.368 -0.040", "Pt -2.743 -0.016 -0.040", "Pt -1.358 2.384 -0.040", "Pt 1.391 0.803 2.234", "Pt 0.000 -1.606 2.234", "Pt -1.391 0.803 2.234", "Pt 1.370 0.791 -2.273", "Pt 0.000 -1.581 -2.273", "Pt -1.370 0.791 -2.273", "Pt -2.803 -1.618 2.284", "Pt 2.803 -1.618 2.284", "Pt 0.000 3.237 2.284", "Pt -2.815 -1.625 -2.337", "Pt 2.815 -1.625 -2.337", "Pt 0.000 3.250 -2.337", "Pt 0.000 0.000 4.551", "Pt 4.163 2.404 -0.049", "Pt 0.000 -4.807 -0.049", "Pt -4.163 2.404 -0.049", "Pt 2.777 3.219 2.277", "Pt 4.176 0.796 2.277", "Pt -1.399 -4.014 2.277", "Pt 1.399 -4.014 2.277", "Pt -4.176 0.796 2.277", "Pt -2.777 3.219 2.277", "Pt 2.762 3.210 -2.340"], "at_the_reference": ["Al 0.000 0.000 0.000", "Pt 1.370 0.791 -2.228", "Pt -1.370 -0.791 2.228", "Pt 1.370 -0.791 2.228", "Pt 0.000 -1.581 -2.228", "Pt 0.000 1.581 2.228", "Pt -1.370 0.791 -2.228", "Pt 1.373 2.377 0.000", "Pt 2.745 0.000 0.000", "Pt -1.373 -2.377 0.000", "Pt 1.373 -2.377 0.000", "Pt -2.745 0.000 0.000", "Pt -1.373 2.377 0.000", "Pt 2.811 1.623 2.275", "Pt -2.811 -1.623 -2.275", "Pt 0.000 -3.246 2.275", "Pt 2.811 -1.623 -2.275", "Pt -2.811 1.623 2.275", "Pt 0.000 3.246 -2.275", "Pt 1.394 0.805 4.522", "Pt -1.394 -0.805 -4.522", "Pt 0.000 -1.610 4.522", "Pt 1.394 -0.805 -4.522", "Pt -1.394 0.805 4.522", "Pt 0.000 1.610 -4.522", "Pt -4.162 -0.788 2.267", "Pt 2.763 3.210 -2.267", "Pt -2.763 -3.210 2.267", "Pt 4.162 0.788 -2.267", "Pt -1.399 -3.998 -2.267"]}, "run_times": ["r²SCAN relaxation of the perfect crystal, in the DFT code (1 atoms): 16 s on 8 vCPUs (AMD EPYC).", "r²SCAN relaxation of a fault, with single points of it and of the perfect crystal, in the DFT code (11 atoms): 445 s on 16 vCPUs (AMD EPYC).", "a search of a guest's sites and forms on the learned potential PET-MAD (132 atoms): 36 s on 16 vCPUs (Intel Xeon).", "r²SCAN runs of the wide cell without a guest, in the DFT code, 2 runs (132 atoms): 115 to 540 s each on 16 vCPUs (AMD EPYC, AMD EPYC 9755).", "r²SCAN relaxation and single point of a guest at one site, in the DFT code, 5 runs (132 atoms): 1,829 to 4,416 s each on 16 vCPUs (AMD EPYC, AMD EPYC 9755, Intel Xeon 6975P-C, Intel Xeon Platinum 8124M).", "PBEsol search for the perfect crystal's volume, in the DFT code (1 atoms): 5 s on 8 vCPUs (AMD EPYC).", "PBEsol single points on r²SCAN's structures, in the DFT code, 3 runs (132 atoms): 404 to 826 s each on 16 vCPUs (AMD EPYC 9755).", "RPBE search for the perfect crystal's volume, in the DFT code (1 atoms): 5 s on 8 vCPUs (AMD EPYC).", "RPBE single points on r²SCAN's structures, in the DFT code, 3 runs (132 atoms): 422 to 1,584 s each on 16 vCPUs (AMD EPYC, AMD EPYC 9755, Intel Xeon Platinum 8124M)."]}